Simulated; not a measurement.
{"material": "amorphous ZrO₂ on GaAs", "family": "amorphous insulators on silicon, germanium and other cubic channels", "design": {"channel": "GaAs", "host": "Zr", "guest": null, "share": 0.5, "nitrogen": 0}, "what": "one periodic stack of amorphous ZrO₂ and GaAs(001), with two interfaces", "formula": "Ga48Zr42As40O96", "method": "A stack is periodic, with two abrupt interfaces on GaAs(001), and has no native oxide, interlayer, hydrogen or fixed charge. Both of the channel's faces end in Ga. The insulator has just enough extra anions to take the electrons of the faces' cut bonds. The insulator was melted and quenched between the faces by the learned potential PET-MAD, with every mass set to 25 u, under restraints that keep the channel whole, its back bonds free of anions, the anions apart and the film unpolarised. Then r²SCAN relaxed it for up to about eight steps at one k-point, with the channel's inner planes held, and lined up the two sides by the potentials at their atoms. The insulator's edges are medians over 6 cells of the glass alone, which PET-MAD quenched and r²SCAN relaxed. They are from PBE0 with 1/ε∞ of exact exchange, in one snapshot of PET-MAD's zero-point and 300 K vibrations. The channel's edges are HSE06's at r²SCAN's lattice, with the valence edge raised as spin–orbit coupling raises r²SCAN's. The code is our DFT code, but for the channel's lattice and spin–orbit shift and the glass's ε∞, which are VASP's.", "check_against_measurements": {"summary": "This method failed its check, against internal photoemission from one group on 12 channels and photoemission from seven groups on silicon. Between channels, a change in the insulator's conduction edge over the channel's valence edge was 0.68 eV off (root mean square), where 0.5 was allowed and predicting no change gives 0.70. A change of insulator was 0.69 eV off for electrons, against 0.64, and 0.87 for holes, against 0.92. Without silica, both were about twice as far off as predicting no change. Against internal photoemission, the conduction edges of insulators other than silica lay 0.5 eV too low on silicon, on average, and 0.5 eV too high on germanium. Barriers for holes were 0.7 eV too high on average, and Al₂O₃'s and HfO₂'s on silicon 0.9 to 2.3 eV too high. Nine of the alloy channels weren't compared, SiGe among them. The channel's gap, which the barrier for electrons subtracts, is unchecked, as are the density, the permittivity and the bonds.", "properties": {}}, "caveats": ["The potential feels no long-range field, and it sets where the ions near the interface end up, and so the interface's dipole. Melting eight pairs again in r²SCAN moved their mean barriers by up to 0.7 eV, and the standard errors leave that out.", "A stack has a gap if r²SCAN gives it over 0.3 eV at its one k-point. The others are averaged in, and the mean is unsound if they are the majority.", "By our own rule, a cell is partly crystallised if its cations' strongest Bragg peak is over half a perfect crystal's. Glassy ones have 0.15 to 0.4 of it, and some lie between.", "The hybrid's gaps of these glasses can miss those of real films by about 2 eV either way. Silica's is 9.9 eV against a measured 8.9 (Afanas'ev and Stesmans, 2000)."], "this_stack": {"electron_barrier_ev": 1.532, "hole_barrier_ev": 2.684, "r2scan_gap_at_one_k_point_ev": 1.81}, "mean_of_all_stacks": {"electron_barrier_ev": 1.472, "hole_barrier_ev": 2.744, "percent_with_a_gap": 100.0}, "partly_crystallised": false, "strongest_bragg_peak_of_the_cations": 0.289, "mean_atom_of_the_channel_faces": {"bonds_to_insulator_anions": 1.938, "bonds_to_insulator_cations": 0.0, "bonds_along_the_face": 0.0, "share_with_under_four_bonds": 0.062}, "largest_force_left_ev_angstrom": 0.481, "quench_ps": 13.8, "structure_from_learned_potential": {"lattice_angstrom": [[11.336, 0.0, 0.0], [0.0, 11.336, 0.0], [0.0, 0.0, 31.806]], "sites_fractional": [["Ga", 0.9826, 0.9751, 0.4493], ["Ga", 0.2621, 0.2686, 0.4372], ["Ga", 0.9809, 0.4902, 0.4474], ["Ga", 0.2909, 0.7625, 0.4438], ["Ga", 0.4877, 0.976, 0.4513], ["Ga", 0.789, 0.2537, 0.4518], ["Ga", 0.4842, 0.483, 0.4412], ["Ga", 0.7649, 0.7713, 0.4449], ["As", 0.1189, 0.3831, 0.3997], ["As", 0.3751, 0.1138, 0.403], ["As", 0.1339, 0.8763, 0.4045], ["As", 0.3786, 0.6207, 0.3965], ["As", 0.6352, 0.3646, 0.4067], ["As", 0.8801, 0.1176, 0.4023], ["As", 0.6271, 0.882, 0.4015], ["As", 0.8716, 0.6255, 0.4024], ["Ga", 0.9999, 0.2483, 0.3568], ["Ga", 0.2466, 0.9998, 0.3566], ["Ga", 0.0047, 0.7514, 0.3587], ["Ga", 0.2473, 0.5011, 0.3545], ["Ga", 0.5035, 0.2457, 0.3593], ["Ga", 0.7509, 0.0035, 0.3561], ["Ga", 0.5046, 0.7522, 0.356], ["Ga", 0.7472, 0.4969, 0.3581], ["As", 0.125, 0.125, 0.3119], ["As", 0.375, 0.375, 0.3119], ["As", 0.125, 0.625, 0.3119], ["As", 0.375, 0.875, 0.3119], ["As", 0.625, 0.125, 0.3119], ["As", 0.875, 0.375, 0.3119], ["As", 0.625, 0.625, 0.3119], ["As", 0.875, 0.875, 0.3119], ["Ga", 0.0, 0.0, 0.2673], ["Ga", 0.25, 0.25, 0.2673], ["Ga", 0.0, 0.5, 0.2673], ["Ga", 0.25, 0.75, 0.2673], ["Ga", 0.5, 0.0, 0.2673], ["Ga", 0.75, 0.25, 0.2673], ["Ga", 0.5, 0.5, 0.2673], ["Ga", 0.75, 0.75, 0.2673], ["As", 0.125, 0.375, 0.2228], ["As", 0.375, 0.125, 0.2228], ["As", 0.125, 0.875, 0.2228], ["As", 0.375, 0.625, 0.2228], ["As", 0.625, 0.375, 0.2228], ["As", 0.875, 0.125, 0.2228], ["As", 0.625, 0.875, 0.2228], ["As", 0.875, 0.625, 0.2228], ["Ga", 0.0, 0.25, 0.1782], ["Ga", 0.25, 0.0, 0.1782], ["Ga", 0.0, 0.75, 0.1782], ["Ga", 0.25, 0.5, 0.1782], ["Ga", 0.5, 0.25, 0.1782], ["Ga", 0.75, 0.0, 0.1782], ["Ga", 0.5, 0.75, 0.1782], ["Ga", 0.75, 0.5, 0.1782], ["As", 0.125, 0.125, 0.1337], ["As", 0.375, 0.375, 0.1337], ["As", 0.125, 0.625, 0.1337], ["As", 0.375, 0.875, 0.1337], ["As", 0.625, 0.125, 0.1337], ["As", 0.875, 0.375, 0.1337], ["As", 0.625, 0.625, 0.1337], ["As", 0.875, 0.875, 0.1337], ["Ga", 0.9987, 0.0011, 0.089], ["Ga", 0.2504, 0.2553, 0.0884], ["Ga", 0.0004, 0.4975, 0.0885], ["Ga", 0.2478, 0.7553, 0.0889], ["Ga", 0.5023, 0.0016, 0.0886], ["Ga", 0.7485, 0.248, 0.0861], ["Ga", 0.4937, 0.5019, 0.0857], ["Ga", 0.7553, 0.7468, 0.0909], ["As", 0.1353, 0.3888, 0.0423], ["As", 0.3659, 0.1222, 0.0433], ["As", 0.1246, 0.88, 0.044], ["As", 0.3702, 0.6392, 0.0415], ["As", 0.6183, 0.3745, 0.0364], ["As", 0.8805, 0.1254, 0.0423], ["As", 0.6511, 0.886, 0.0481], ["As", 0.8715, 0.6201, 0.0443], ["Ga", 0.0149, 0.2541, 0.002], ["Ga", 0.2082, 0.0361, 0.9971], ["Ga", 0.0086, 0.7398, 0.0024], ["Ga", 0.2227, 0.5431, 0.9938], ["Ga", 0.4982, 0.2262, 0.9966], ["Ga", 0.8104, 0.9567, 0.9972], ["Ga", 0.5122, 0.7755, 0.0088], ["Ga", 0.7191, 0.5363, 0.9973], ["O", 0.9462, 0.595, 0.657], ["Zr", 0.591, 0.7006, 0.6184], ["O", 0.9663, 0.1981, 0.8081], ["O", 0.8917, 0.3654, 0.4727], ["O", 0.6854, 0.193, 0.8141], ["O", 0.8235, 0.2163, 0.7299], ["O", 0.7968, 0.0003, 0.9415], ["O", 0.3439, 0.9923, 0.8749], ["Zr", 0.0625, 0.9977, 0.6373], ["O", 0.1586, 0.9615, 0.8322], ["O", 0.5173, 0.8081, 0.8989], ["Zr", 0.1403, 0.8445, 0.745], ["O", 0.5378, 0.0603, 0.4962], ["O", 0.492, 0.9005, 0.9734], ["O", 0.9735, 0.8237, 0.6379], ["Zr", 0.6534, 0.9201, 0.7159], ["O", 0.8264, 0.8632, 0.717], ["Zr", 0.8411, 0.4694, 0.6259], ["O", 0.6053, 0.8232, 0.5735], ["O", 0.0281, 0.4974, 0.8824], ["O", 0.294, 0.7872, 0.7857], ["O", 0.4065, 0.9952, 0.6717], ["O", 0.7255, 0.3762, 0.668], ["O", 0.4923, 0.5325, 0.7033], ["O", 0.0982, 0.1379, 0.9759], ["Zr", 0.6165, 0.2544, 0.8682], ["O", 0.7116, 0.9087, 0.7801], ["O", 0.5271, 0.7948, 0.721], ["O", 0.7569, 0.6547, 0.8101], ["Zr", 0.5198, 0.716, 0.5194], ["O", 0.8317, 0.0461, 0.8592], ["Zr", 0.0469, 0.3557, 0.8353], ["O", 0.7035, 0.7363, 0.4989], ["O", 0.6083, 0.66, 0.9821], ["O", 0.2967, 0.5647, 0.8502], ["O", 0.4859, 0.6057, 0.7975], ["O", 0.572, 0.0597, 0.7423], ["Zr", 0.839, 0.7345, 0.6748], ["O", 0.9098, 0.838, 0.9725], ["O", 0.2153, 0.3413, 0.8227], ["O", 0.2676, 0.5188, 0.9391], ["O", 0.7699, 0.6425, 0.7253], ["O", 0.0246, 0.7758, 0.5495], ["O", 0.5066, 0.3726, 0.8393], ["O", 0.8068, 0.4203, 0.5678], ["O", 0.5206, 0.0732, 0.5913], ["O", 0.5178, 0.3114, 0.5363], ["O", 0.011, 0.2455, 0.5522], ["O", 0.9259, 0.3429, 0.9648], ["Zr", 0.4082, 0.129, 0.7335], ["Zr", 0.1863, 0.9187, 0.8968], ["O", 0.2334, 0.9717, 0.5156], ["O", 0.7503, 0.5259, 0.9397], ["Zr", 0.8902, 0.1081, 0.5472], ["O", 0.1955, 0.7273, 0.4869], ["O", 0.7109, 0.5961, 0.649], ["Zr", 0.3104, 0.8513, 0.658], ["O", 0.9387, 0.3249, 0.6467], ["O", 0.3072, 0.52, 0.7526], ["Zr", 0.1599, 0.1144, 0.5352], ["Zr", 0.8698, 0.4119, 0.9126], ["O", 0.4865, 0.8711, 0.819], ["O", 0.8844, 0.8584, 0.4731], ["Zr", 0.603, 0.0221, 0.8113], ["O", 0.2808, 0.0158, 0.7502], ["Zr", 0.651, 0.5255, 0.8208], ["Zr", 0.8775, 0.132, 0.909], ["O", 0.2873, 0.4791, 0.5498], ["O", 0.0019, 0.07, 0.496], ["O", 0.2864, 0.4594, 0.6376], ["O", 0.7475, 0.402, 0.8527], ["Zr", 0.9898, 0.019, 0.8208], ["Zr", 0.3308, 0.9636, 0.81], ["O", 0.167, 0.1716, 0.6352], ["Zr", 0.3399, 0.5892, 0.5949], ["O", 0.8069, 0.9439, 0.563], ["O", 0.4398, 0.1019, 0.8009], ["Zr", 0.6021, 0.165, 0.5386], ["O", 0.5763, 0.0745, 0.8737], ["O", 0.0106, 0.7316, 0.7502], ["Zr", 0.3548, 0.4353, 0.8089], ["Zr", 0.9039, 0.8606, 0.902], ["O", 0.5203, 0.593, 0.5753], ["Zr", 0.1193, 0.3446, 0.6404], ["O", 0.0142, 0.9618, 0.7638], ["O", 0.4965, 0.1684, 0.9443], ["O", 0.2516, 0.9615, 0.6099], ["O", 0.1522, 0.9167, 0.6848], ["O", 0.3037, 0.1988, 0.5665], ["O", 0.3755, 0.3721, 0.4612], ["Zr", 0.3477, 0.3371, 0.5249], ["Zr", 0.8045, 0.2022, 0.6705], ["O", 0.7418, 0.145, 0.5865], ["Zr", 0.8192, 0.2946, 0.7853], ["O", 0.1042, 0.6414, 0.9711], ["O", 0.2744, 0.9774, 0.9485], ["O", 0.2701, 0.7395, 0.7062], ["Zr", 0.3362, 0.4062, 0.7031], ["O", 0.6906, 0.8347, 0.6512], ["O", 0.9375, 0.4217, 0.7942], ["O", 0.7465, 0.2585, 0.9131], ["O", 0.0391, 0.0243, 0.5744], ["O", 0.2124, 0.2411, 0.4925], ["O", 0.4259, 0.7192, 0.638], ["Zr", 0.4034, 0.6832, 0.7443], ["Zr", 0.3503, 0.1173, 0.6255], ["Zr", 0.169, 0.6114, 0.9011], ["O", 0.3623, 0.7346, 0.5496], ["O", 0.5563, 0.594, 0.8738], ["O", 0.9196, 0.8488, 0.8332], ["O", 0.3855, 0.2297, 0.6746], ["O", 0.6839, 0.0599, 0.667], ["O", 0.4301, 0.8294, 0.4711], ["Zr", 0.8449, 0.7886, 0.5371], ["O", 0.6862, 0.4259, 0.7655], ["Zr", 0.634, 0.6855, 0.9189], ["O", 0.8424, 0.6674, 0.5829], ["Zr", 0.4253, 0.7138, 0.8514], ["O", 0.0251, 0.0104, 0.8964], ["Zr", 0.2047, 0.8115, 0.5389], ["Zr", 0.0238, 0.6748, 0.6045], ["Zr", 0.4629, 0.9943, 0.9229], ["O", 0.9237, 0.0852, 0.6519], ["O", 0.2785, 0.761, 0.8864], ["O", 0.164, 0.3629, 0.6975], ["Zr", 0.9556, 0.4114, 0.5366], ["Zr", 0.6696, 0.9836, 0.6089], ["O", 0.9709, 0.2733, 0.8854], ["O", 0.7626, 0.179, 0.5045], ["O", 0.0617, 0.7769, 0.9038], ["O", 0.5083, 0.5768, 0.4863], ["Zr", 0.8525, 0.777, 0.7788], ["O", 0.3892, 0.3025, 0.7526], ["O", 0.0164, 0.5394, 0.5004], ["O", 0.0306, 0.4826, 0.5932], ["O", 0.2007, 0.71, 0.6049], ["Zr", 0.6654, 0.5062, 0.7088], ["O", 0.7777, 0.7461, 0.8971]]}, "structure_after_r2scan": {"lattice_angstrom": [[11.336, 0.0, 0.0], [0.0, 11.336, 0.0], [0.0, 0.0, 31.806]], "sites_fractional": [["Ga", 0.983, 0.9635, 0.4509], ["Ga", 0.2592, 0.2628, 0.4431], ["Ga", 0.9763, 0.4914, 0.4486], ["Ga", 0.2896, 0.7625, 0.4436], ["Ga", 0.4886, 0.9739, 0.4532], ["Ga", 0.7871, 0.2449, 0.4526], ["Ga", 0.4836, 0.4813, 0.4439], ["Ga", 0.7573, 0.7671, 0.4434], ["As", 0.1189, 0.3797, 0.4032], ["As", 0.3735, 0.1132, 0.4055], ["As", 0.1345, 0.8747, 0.4039], ["As", 0.3795, 0.6181, 0.3979], ["As", 0.6345, 0.3627, 0.4081], ["As", 0.8821, 0.1109, 0.4034], ["As", 0.6229, 0.8813, 0.4012], ["As", 0.8697, 0.6238, 0.402], ["Ga", 0.9995, 0.2471, 0.3581], ["Ga", 0.2478, 0.001, 0.3569], ["Ga", 0.0039, 0.7501, 0.3586], ["Ga", 0.2458, 0.4982, 0.3561], ["Ga", 0.502, 0.2455, 0.3604], ["Ga", 0.7503, 0.0023, 0.3564], ["Ga", 0.5025, 0.7502, 0.3561], ["Ga", 0.7457, 0.4944, 0.3583], ["As", 0.125, 0.125, 0.3119], ["As", 0.375, 0.375, 0.3119], ["As", 0.125, 0.625, 0.3119], ["As", 0.375, 0.875, 0.3119], ["As", 0.625, 0.125, 0.3119], ["As", 0.875, 0.375, 0.3119], ["As", 0.625, 0.625, 0.3119], ["As", 0.875, 0.875, 0.3119], ["Ga", 0.0, 0.0, 0.2673], ["Ga", 0.25, 0.25, 0.2673], ["Ga", 0.0, 0.5, 0.2673], ["Ga", 0.25, 0.75, 0.2673], ["Ga", 0.5, 0.0, 0.2673], ["Ga", 0.75, 0.25, 0.2673], ["Ga", 0.5, 0.5, 0.2673], ["Ga", 0.75, 0.75, 0.2673], ["As", 0.125, 0.375, 0.2228], ["As", 0.375, 0.125, 0.2228], ["As", 0.125, 0.875, 0.2228], ["As", 0.375, 0.625, 0.2228], ["As", 0.625, 0.375, 0.2228], ["As", 0.875, 0.125, 0.2228], ["As", 0.625, 0.875, 0.2228], ["As", 0.875, 0.625, 0.2228], ["Ga", 0.0, 0.25, 0.1782], ["Ga", 0.25, 0.0, 0.1782], ["Ga", 0.0, 0.75, 0.1782], ["Ga", 0.25, 0.5, 0.1782], ["Ga", 0.5, 0.25, 0.1782], ["Ga", 0.75, 0.0, 0.1782], ["Ga", 0.5, 0.75, 0.1782], ["Ga", 0.75, 0.5, 0.1782], ["As", 0.125, 0.125, 0.1337], ["As", 0.375, 0.375, 0.1337], ["As", 0.125, 0.625, 0.1337], ["As", 0.375, 0.875, 0.1337], ["As", 0.625, 0.125, 0.1337], ["As", 0.875, 0.375, 0.1337], ["As", 0.625, 0.625, 0.1337], ["As", 0.875, 0.875, 0.1337], ["Ga", 0.9977, 0.0011, 0.0884], ["Ga", 0.2523, 0.2519, 0.0876], ["Ga", 0.0009, 0.4966, 0.0884], ["Ga", 0.2463, 0.755, 0.0889], ["Ga", 0.5037, 0.0014, 0.0875], ["Ga", 0.7479, 0.2477, 0.086], ["Ga", 0.4921, 0.5037, 0.0868], ["Ga", 0.7532, 0.7502, 0.0902], ["As", 0.1333, 0.3839, 0.0428], ["As", 0.364, 0.1146, 0.0403], ["As", 0.1203, 0.8768, 0.0432], ["As", 0.3679, 0.6391, 0.0419], ["As", 0.6149, 0.3742, 0.0385], ["As", 0.8805, 0.1256, 0.0408], ["As", 0.6549, 0.8938, 0.0462], ["As", 0.8704, 0.621, 0.0449], ["Ga", 0.0171, 0.2487, 0.9996], ["Ga", 0.2063, 0.0228, 0.9936], ["Ga", 0.999, 0.7418, 0.0009], ["Ga", 0.2169, 0.5397, 0.9964], ["Ga", 0.4875, 0.2388, 0.997], ["Ga", 0.8118, 0.9693, 0.991], ["Ga", 0.5111, 0.7783, 0.0114], ["Ga", 0.7166, 0.5345, 0.0009], ["O", 0.9333, 0.576, 0.656], ["Zr", 0.5697, 0.6932, 0.6236], ["O", 0.9324, 0.1605, 0.8232], ["O", 0.8885, 0.3609, 0.4712], ["O", 0.6925, 0.1741, 0.835], ["O", 0.823, 0.2035, 0.7371], ["O", 0.8049, 0.0097, 0.9338], ["O", 0.3117, 0.9788, 0.8707], ["Zr", 0.0626, 0.9579, 0.6444], ["O", 0.1495, 0.9055, 0.8177], ["O", 0.474, 0.7641, 0.9063], ["Zr", 0.121, 0.8157, 0.7529], ["O", 0.5461, 0.0542, 0.498], ["O", 0.4844, 0.902, 0.9742], ["O", 0.9612, 0.805, 0.6407], ["Zr", 0.6429, 0.9119, 0.7158], ["O", 0.8092, 0.8359, 0.7182], ["Zr", 0.8293, 0.449, 0.626], ["O", 0.598, 0.8076, 0.5758], ["O", 0.0175, 0.4728, 0.8855], ["O", 0.3297, 0.7471, 0.7982], ["O", 0.4637, 0.9974, 0.6796], ["O", 0.7267, 0.3532, 0.671], ["O", 0.4895, 0.5134, 0.7069], ["O", 0.1095, 0.1374, 0.9747], ["Zr", 0.5674, 0.2291, 0.8858], ["O", 0.6937, 0.8752, 0.78], ["O", 0.503, 0.7891, 0.7218], ["O", 0.7302, 0.6307, 0.8114], ["Zr", 0.5104, 0.7146, 0.5211], ["O", 0.7923, 0.9781, 0.8509], ["Zr", 0.0404, 0.3272, 0.8434], ["O", 0.691, 0.7315, 0.4966], ["O", 0.6026, 0.6556, 0.9859], ["O", 0.2829, 0.5304, 0.8531], ["O", 0.4723, 0.5613, 0.8007], ["O", 0.6004, 0.0606, 0.749], ["Zr", 0.8244, 0.7115, 0.675], ["O", 0.8985, 0.839, 0.9701], ["O", 0.2055, 0.3046, 0.8275], ["O", 0.2563, 0.5094, 0.9417], ["O", 0.7663, 0.6127, 0.7269], ["O", 0.0108, 0.7707, 0.5494], ["O", 0.4928, 0.3433, 0.8437], ["O", 0.7959, 0.3999, 0.5682], ["O", 0.5335, 0.064, 0.5949], ["O", 0.5408, 0.3108, 0.5338], ["O", 0.0115, 0.2368, 0.5509], ["O", 0.9222, 0.354, 0.9706], ["Zr", 0.4326, 0.1138, 0.7369], ["Zr", 0.1612, 0.8944, 0.8914], ["O", 0.2351, 0.9692, 0.534], ["O", 0.7401, 0.5194, 0.9423], ["Zr", 0.901, 0.0891, 0.5479], ["O", 0.1867, 0.7295, 0.4851], ["O", 0.6961, 0.5788, 0.6506], ["Zr", 0.3358, 0.8634, 0.684], ["O", 0.9364, 0.3092, 0.6454], ["O", 0.2942, 0.4924, 0.7545], ["Zr", 0.1747, 0.1242, 0.55], ["Zr", 0.857, 0.3966, 0.9171], ["O", 0.4982, 0.867, 0.8323], ["O", 0.8783, 0.8481, 0.4722], ["Zr", 0.6169, 0.9971, 0.8184], ["O", 0.3192, 0.972, 0.7447], ["Zr", 0.6381, 0.4937, 0.8259], ["Zr", 0.8297, 0.1267, 0.8858], ["O", 0.2875, 0.4575, 0.5579], ["O", 0.0064, 0.0435, 0.5001], ["O", 0.2716, 0.4634, 0.6445], ["O", 0.7635, 0.3972, 0.8528], ["Zr", 0.9719, 0.9795, 0.8159], ["Zr", 0.3429, 0.9331, 0.81], ["O", 0.1893, 0.1949, 0.617], ["Zr", 0.3246, 0.5872, 0.5982], ["O", 0.8065, 0.9261, 0.5633], ["O", 0.4457, 0.0781, 0.803], ["Zr", 0.6124, 0.1586, 0.5402], ["O", 0.5556, 0.0495, 0.885], ["O", 0.9951, 0.704, 0.7523], ["Zr", 0.3445, 0.3986, 0.8098], ["Zr", 0.8796, 0.853, 0.8999], ["O", 0.5027, 0.5831, 0.5824], ["Zr", 0.1161, 0.3428, 0.6366], ["O", 0.9969, 0.9442, 0.7577], ["O", 0.4842, 0.2167, 0.9417], ["O", 0.2661, 0.9713, 0.6336], ["O", 0.1508, 0.8872, 0.6939], ["O", 0.3497, 0.1844, 0.566], ["O", 0.3753, 0.3689, 0.4633], ["Zr", 0.3677, 0.3327, 0.5274], ["Zr", 0.8273, 0.1822, 0.6771], ["O", 0.7536, 0.1277, 0.5878], ["Zr", 0.8043, 0.2784, 0.7929], ["O", 0.0966, 0.637, 0.9723], ["O", 0.2543, 0.942, 0.9448], ["O", 0.2673, 0.7238, 0.7203], ["Zr", 0.3208, 0.383, 0.704], ["O", 0.6798, 0.8208, 0.6532], ["O", 0.9462, 0.3792, 0.7963], ["O", 0.7258, 0.2525, 0.9155], ["O", 0.0405, 0.023, 0.5842], ["O", 0.2239, 0.2325, 0.4999], ["O", 0.4048, 0.7259, 0.6433], ["Zr", 0.405, 0.6465, 0.7472], ["Zr", 0.3739, 0.1116, 0.6272], ["Zr", 0.1462, 0.596, 0.9059], ["O", 0.3516, 0.7237, 0.5502], ["O", 0.5452, 0.5628, 0.8773], ["O", 0.9138, 0.8109, 0.8293], ["O", 0.3929, 0.2205, 0.6776], ["O", 0.7113, 0.0422, 0.6684], ["O", 0.4267, 0.8274, 0.4733], ["Zr", 0.8347, 0.7735, 0.5348], ["O", 0.6753, 0.3988, 0.769], ["Zr", 0.6182, 0.6591, 0.9222], ["O", 0.8315, 0.652, 0.5815], ["Zr", 0.3975, 0.6676, 0.8531], ["O", 0.0082, 0.9901, 0.8833], ["Zr", 0.1923, 0.8011, 0.5393], ["Zr", 0.0063, 0.6569, 0.6017], ["Zr", 0.4392, 0.9381, 0.9173], ["O", 0.9641, 0.0745, 0.6695], ["O", 0.2507, 0.736, 0.8844], ["O", 0.1596, 0.3249, 0.6955], ["Zr", 0.9413, 0.3966, 0.5348], ["Zr", 0.6772, 0.9692, 0.6098], ["O", 0.9552, 0.2515, 0.8943], ["O", 0.7712, 0.1725, 0.5062], ["O", 0.0357, 0.7599, 0.9043], ["O", 0.4984, 0.5685, 0.4917], ["Zr", 0.8279, 0.7426, 0.7783], ["O", 0.3842, 0.2814, 0.7565], ["O", 0.9951, 0.539, 0.5035], ["O", 0.0185, 0.4699, 0.592], ["O", 0.1788, 0.6958, 0.5989], ["Zr", 0.662, 0.4776, 0.7108], ["O", 0.7382, 0.7565, 0.8994]]}, "definitions": "The barrier for holes is the channel's valence edge less the insulator's, and that for electrons is the insulator's conduction edge less the channel's. By our own rule, the glass's valence edge passes over one filled level for every 20 anions, which in oxides usually puts it 0.2 to 0.7 eV under the highest, and with nitrogen can put it further. Its conduction edge passes over up to as many empty levels that are spread over fewer than ten atoms.", "run_times": ["r²SCAN and HSE06 on the channel's crystal in our DFT code (8 atoms): 46 s on 16 vCPUs (Intel Xeon).", "melt, quench and vibrations of the glass with PET-MAD, 6 runs (99 atoms): 888 to 1,535 s each on 4 vCPUs (AMD EPYC, Intel Xeon).", "r²SCAN relaxation of the glass in our DFT code, 6 runs (99 atoms): 70 to 394 s each on 16 vCPUs (AMD EPYC, Intel Xeon).", "levels of the glass in our DFT code, once with HSE06 and twice with dielectric-dependent PBE0, 6 runs (99 atoms): 195 to 486 s each on 16 vCPUs (AMD EPYC, Intel Xeon).", "melt and quench of the insulator on the channel with PET-MAD, 10 runs (226 atoms): 522 to 1,272 s each on 16 vCPUs (AMD EPYC, Intel Xeon).", "r²SCAN relaxation of the stack in our DFT code, 10 runs (226 atoms): 233 to 389 s each on 16 vCPUs (AMD EPYC, Intel Xeon)."]}